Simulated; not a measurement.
{"material": "ZrO2, as a (111) film at -1% biaxial strain", "series": ["Fluorite oxides, in a cell of 32 formula units, as a (111) film at -1% strain: the host changes", "ZrO2, in a cell of 32 formula units, as a film at -1% strain: the film's plane changes", "ZrO2, in a cell of 32 formula units, as a (111) film: the strain changes"], "method": "Plane-wave PAW DFT in our DFT code, with static nuclei, in a neutral periodic cell of 32 formula units, Zr32O64. Structures were searched with the learned potential PET-MAD, which also proposed the steps, and relaxed on r²SCAN+rVV10's forces at the k-point (¼, ¼, ¼). Values in r²SCAN, PBEsol and LDA are each relaxed again in that functional, on its own lattice, and HSE06's are single points on the r²SCAN+rVV10 structures. Energies, gaps and charges are taken on four k-points that include Γ, after a search for lower electronic states, which also tries spin in the main method, and in the others if the gap is narrow. A gap is between the last filled and the first empty level there, a defect's included. The smooth cutoff is centred at 570 eV, or 510 eV in HSE06. The film is a bulk cell with no surfaces, whose plane is held at this strain from the same composition's stress-free polar phase (positive is tensile). It can stretch and shear out of that plane. The polar phase's long axis is a, its polar and spacer layers alternate along b, and its polar axis is c. Space groups are those of the pure oxides. Each phase was tested for a plateau by relaxing its atoms further, towards 0.001 eV/Å, and then its cell if they moved, and any fall of over 0.5 meV per formula unit was kept. Coordinations are Hoppe's effective ones, with their weighted bond lengths. Each rival phase is clamped to the same plane, in the lowest of the orientations that fit it best. The polar phase has the film's named orientation, and is listed again in its own lowest one, which is the fair match for its rivals. Lattices are in the first one's axes. The other methods keep the main one's orientations, which needn't be their lowest, as the functionals differ in how far they favour a denser one. A phase that wasn't found may last in an orientation that fits less well. Two cells' levels are lined up by the mean electrostatic potential at their O atoms. There is no vibrational, surface or interface energy.", "known_errors": ["The checks against measurements give mean differences, for r²SCAN+rVV10 unless another method is named. Our marks were set beforehand. A value's is in brackets, and changes between compositions or stresses have to be within 50% of their size, with 80% going the right way.", "The polar phase's lattice constants, against measured ones of HfO2 with Ce, Y or Zr and of ZrO2: 0.6% off on 16 values (mark 1%). This met our marks.", "The HSE06 gap, against a film of Hf0.5Zr0.5O2: 6% too high on 1 value (mark 10%). This met our marks.", "The tetragonal phase's energy over the monoclinic's at 0 K, against the heats of that change in hot HfO2 and ZrO2: 28% too high on 2 values (mark 30%); the change is 98% off. This missed our marks.", "Whether the dopants with which one lab found a high remanent polarisation (Y, La, Sr, Ba, Nd, Sm and Er) favour polar over monoclinic HfO2, at 6.25%, more than those with a low one (Al, Ga, In, Mg, Co and Ni): 42 of 42 pairs go the right way. This met our marks. The order within either group wasn't tested.", "Which way HfO2's phases move with more Y, Sr, Ba, Mg or Ce, against experiment: 5 of 6 go the right way. This met our marks. The wrong one is Mg's.", "Other dopants weren't checked, nor the effects of vacancies or strain.", "VASP's r²SCAN+rVV10 differs by 6% on 23 energies (of 36 meV per formula unit on average).", "In undoped crystals, on 33 energies (of 47 meV per formula unit on average), the differences from the RPA are 6% for r²SCAN+rVV10, 33% for r²SCAN, 13% for PBEsol, 35% for LDA and 50% for HSE06.", "A doped cell's stress-free phases are searched twice, the second time harder. So a lower form may remain.", "Another quasi-random arrangement of the dopants changed 84 energies between phases by 24% on average, and 28 meV per formula unit at most."], "doubts": ["Some of these results are doubtful; see the notes after them."], "energy_over_the_polar_phase_meV_per_formula_unit": {"monoclinic (P2₁/c)": {"r²SCAN+rVV10": 30.0, "r²SCAN": 12.3, "PBEsol": 20.4, "LDA": 39.5, "HSE06": 1.1, "methods_agree_on_the_sign": "too close to tell"}, "antipolar orthorhombic (Pbca)": {"r²SCAN+rVV10": -17.1, "r²SCAN": -13.4, "PBEsol": -14.0, "LDA": -15.9, "HSE06": -10.8, "methods_agree_on_the_sign": "yes"}, "tetragonal (P4₂/nmc)": {"r²SCAN+rVV10": 22.6, "r²SCAN": 26.2, "PBEsol": 21.8, "LDA": 5.4, "HSE06": 27.2, "methods_agree_on_the_sign": "yes"}, "best-oriented polar": {"r²SCAN+rVV10": 0.0, "r²SCAN": 0.0, "PBEsol": -0.1, "LDA": -0.1, "HSE06": 0.0, "methods_agree_on_the_sign": "too close to tell"}}, "lowest_of_these": {"r²SCAN+rVV10": "antipolar", "r²SCAN": "antipolar", "PBEsol": "antipolar", "LDA": "antipolar", "HSE06": "antipolar"}, "changes": {"from": "ZrO2, as a (111) film at 0% biaxial strain", "the monoclinic (P2₁/c) phase's energy over that of the polar phase in the film's named orientation, in meV per formula unit": {"r²SCAN+rVV10": -15.9, "r²SCAN": -15.3, "PBEsol": -16.3, "LDA": -18.5, "HSE06": -15.0, "methods_agree_on_the_sign": "yes", "note": "In the other case a cell that this rests on has partly collapsed towards another phase or variant."}, "the antipolar orthorhombic (Pbca) phase's energy over that of the polar phase in the film's named orientation, in meV per formula unit": {"r²SCAN+rVV10": -3.9, "r²SCAN": -4.2, "PBEsol": -3.4, "LDA": -3.2, "HSE06": -4.4, "methods_agree_on_the_sign": "yes"}, "the tetragonal (P4₂/nmc) phase's energy over that of the polar phase in the film's named orientation, in meV per formula unit": {"r²SCAN+rVV10": -5.2, "r²SCAN": -4.8, "PBEsol": -5.3, "LDA": -7.2, "HSE06": -5.3, "methods_agree_on_the_sign": "yes"}, "the best-oriented polar phase's energy over that of the polar phase in the film's named orientation, in meV per formula unit": {"r²SCAN+rVV10": 0.0, "r²SCAN": 0.0, "PBEsol": -0.1, "LDA": -0.1, "HSE06": 0.0, "methods_agree_on_the_sign": "too close to tell"}, "the polar phase's gap, in eV": {"r²SCAN+rVV10": 0.02, "r²SCAN": 0.02, "PBEsol": 0.01, "LDA": 0.02, "HSE06": 0.02, "methods_agree_on_the_sign": "too close to tell"}, "the polar phase's last filled and first empty levels, in eV": {"HSE06": [0.0, 0.02]}}, "phases": {"polar orthorhombic (Pca2₁)": {"search": "PET-MAD relaxed 1 start, of which 1 kept this phase, and r²SCAN+rVV10 refined 1.", "r²SCAN+rVV10": {"a_b_c_A": [5.247, 5.043, 5.066], "angles_deg": [89.2, 89.3, 89.3], "volume_per_cation_site_A3": 33.5, "by_element": {"Zr": {"coordination": 6.8, "bond_A": 2.14, "bader_charge_e": 2.69}, "O": {"coordination": 3.4, "bond_A": 2.139, "bader_charge_e": -1.34}}, "mean_anion_shifts_from_fluorite_A": {"tetragonal_along_a": 0.355, "polar_along_c": 0.296, "antipolar_along_c": 0.289}, "mean_stress_in_the_plane_GPa": -4.0}, "r²SCAN": {"a_b_c_A": [5.262, 5.053, 5.081], "angles_deg": [89.2, 89.3, 89.3]}, "PBEsol": {"a_b_c_A": [5.233, 5.032, 5.054], "angles_deg": [89.2, 89.3, 89.3]}, "LDA": {"a_b_c_A": [5.191, 4.998, 5.014], "angles_deg": [89.2, 89.3, 89.3]}, "gap_eV": {"r²SCAN+rVV10": 4.42, "r²SCAN": 4.42, "PBEsol": 3.88, "LDA": 3.92, "HSE06": 5.54}}, "monoclinic (P2₁/c)": {"search": "PET-MAD relaxed 2 starts, of which 2 kept this phase, and r²SCAN+rVV10 refined 2.", "r²SCAN+rVV10": {"a_b_c_A": [5.077, 5.182, 5.384], "angles_deg": [84.4, 87.7, 89.7], "volume_per_cation_site_A3": 35.21, "by_element": {"Zr": {"coordination": 6.3, "bond_A": 2.129, "bader_charge_e": 2.69}, "O": {"coordination": 3.2, "bond_A": 2.133, "bader_charge_e": -1.34}}, "mean_stress_in_the_plane_GPa": 0.2}, "r²SCAN": {"a_b_c_A": [5.09, 5.194, 5.406], "angles_deg": [84.4, 87.6, 89.7]}, "PBEsol": {"a_b_c_A": [5.07, 5.174, 5.376], "angles_deg": [84.4, 87.6, 89.6]}, "LDA": {"a_b_c_A": [5.029, 5.135, 5.314], "angles_deg": [84.6, 87.8, 89.6]}, "gap_eV": {"r²SCAN+rVV10": 4.69, "r²SCAN": 4.72, "PBEsol": 4.17, "LDA": 4.13, "HSE06": 5.82}, "last_filled_and_first_empty_levels'_shifts_from_the_polar_phase_eV": {"HSE06": [-0.18, 0.1]}}, "antipolar orthorhombic (Pbca)": {"search": "PET-MAD relaxed 3 starts, of which 3 kept this phase, and r²SCAN+rVV10 refined 2.", "r²SCAN+rVV10": {"a_b_c_A": [5.243, 5.023, 5.066], "angles_deg": [89.5, 89.3, 89.6], "volume_per_cation_site_A3": 33.35, "by_element": {"Zr": {"coordination": 6.8, "bond_A": 2.144, "bader_charge_e": 2.69}, "O": {"coordination": 3.4, "bond_A": 2.142, "bader_charge_e": -1.34}}, "mean_stress_in_the_plane_GPa": -3.2}, "r²SCAN": {"a_b_c_A": [5.255, 5.035, 5.081], "angles_deg": [89.5, 89.4, 89.6]}, "PBEsol": {"a_b_c_A": [5.231, 5.012, 5.054], "angles_deg": [89.5, 89.3, 89.6]}, "LDA": {"a_b_c_A": [5.192, 4.978, 5.013], "angles_deg": [89.5, 89.3, 89.5]}, "gap_eV": {"r²SCAN+rVV10": 4.38, "r²SCAN": 4.37, "PBEsol": 3.83, "LDA": 3.85, "HSE06": 5.51}, "last_filled_and_first_empty_levels'_shifts_from_the_polar_phase_eV": {"HSE06": [-0.13, -0.16]}}, "tetragonal (P4₂/nmc)": {"search": "PET-MAD relaxed 3 starts, of which 3 kept this phase, and r²SCAN+rVV10 refined 3.", "r²SCAN+rVV10": {"a_b_c_A": [5.203, 5.068, 5.07], "angles_deg": [88.9, 89.8, 89.5], "volume_per_cation_site_A3": 33.41, "by_element": {"Zr": {"coordination": 6.7, "bond_A": 2.153, "bader_charge_e": 2.7}, "O": {"coordination": 3.3, "bond_A": 2.153, "bader_charge_e": -1.35}}, "mean_stress_in_the_plane_GPa": -1.8}, "r²SCAN": {"a_b_c_A": [5.228, 5.08, 5.082], "angles_deg": [88.9, 89.7, 89.4]}, "PBEsol": {"a_b_c_A": [5.181, 5.056, 5.058], "angles_deg": [88.9, 89.8, 89.6]}, "LDA": {"a_b_c_A": [5.117, 5.018, 5.02], "angles_deg": [89.0, 90.1, 89.9]}, "gap_eV": {"r²SCAN+rVV10": 4.6, "r²SCAN": 4.61, "PBEsol": 4.01, "LDA": 3.99, "HSE06": 5.69}, "last_filled_and_first_empty_levels'_shifts_from_the_polar_phase_eV": {"HSE06": [-0.16, -0.01]}}, "best-oriented polar": {"search": "PET-MAD relaxed 4 starts, of which 4 kept this phase, and r²SCAN+rVV10 refined 2.", "r²SCAN+rVV10": {"a_b_c_A": [5.247, 5.06, 5.049], "angles_deg": [89.2, 89.5, 89.1], "volume_per_cation_site_A3": 33.51, "by_element": {"Zr": {"coordination": 6.8, "bond_A": 2.14, "bader_charge_e": 2.69}, "O": {"coordination": 3.4, "bond_A": 2.139, "bader_charge_e": -1.34}}, "mean_stress_in_the_plane_GPa": -3.9}, "r²SCAN": {"a_b_c_A": [5.262, 5.074, 5.06], "angles_deg": [89.2, 89.5, 89.1]}, "PBEsol": {"a_b_c_A": [5.234, 5.049, 5.038], "angles_deg": [89.2, 89.5, 89.1]}, "LDA": {"a_b_c_A": [5.191, 5.01, 5.002], "angles_deg": [89.2, 89.4, 89.2]}, "gap_eV": {"r²SCAN+rVV10": 4.43, "r²SCAN": 4.43, "PBEsol": 3.89, "LDA": 3.92, "HSE06": 5.55}, "last_filled_and_first_empty_levels'_shifts_from_the_polar_phase_eV": {"HSE06": [0.0, 0.01]}}, "non-polar orthorhombic (Pbcn)": {"not_found": "It wasn't found without stress, so it wasn't tried as a film."}}, "r²SCAN+rVV10_structure_of_the_polar_phase": {"cell_A": [[10.493, 0.064, 0.068], [0.057, 10.085, 0.068], [0.057, 0.064, 10.132]], "fractional_positions": {"Zr": "0.0152 0.0080 0.0003; 0.0152 0.0080 0.5003; 0.9843 0.2415 0.2493; 0.9843 0.2415 0.7493; 0.0152 0.5080 0.0003; 0.0152 0.5080 0.5003; 0.9843 0.7415 0.2493; 0.9843 0.7415 0.7493; 0.2348 0.0095 0.2504; 0.2348 0.0095 0.7504; 0.2657 0.2410 0.0000; 0.2657 0.2410 0.5000; 0.2348 0.5095 0.2504; 0.2348 0.5095 0.7504; 0.2657 0.7410 0.0000; 0.2657 0.7410 0.5000; 0.5152 0.0080 0.0003; 0.5152 0.0080 0.5003; 0.4843 0.2415 0.2493; 0.4843 0.2415 0.7493; 0.5152 0.5080 0.0003; 0.5152 0.5080 0.5003; 0.4843 0.7415 0.2493; 0.4843 0.7415 0.7493; 0.7348 0.0095 0.2504; 0.7348 0.0095 0.7504; 0.7657 0.2410 0.0000; 0.7657 0.2410 0.5000; 0.7348 0.5095 0.2504; 0.7348 0.5095 0.7504; 0.7657 0.7410 0.0000; 0.7657 0.7410 0.5000", "O": "0.1325 0.1450 0.1254; 0.1169 0.1456 0.3758; 0.1325 0.1450 0.6254; 0.1168 0.1456 0.8758; 0.0659 0.4119 0.1836; 0.1847 0.4116 0.4328; 0.0659 0.4120 0.6836; 0.1847 0.4116 0.9328; 0.1325 0.6450 0.1254; 0.1168 0.6456 0.3758; 0.1325 0.6450 0.6254; 0.1168 0.6456 0.8758; 0.0659 0.9120 0.1836; 0.1847 0.9116 0.4328; 0.0659 0.9119 0.6836; 0.1847 0.9116 0.9328; 0.3830 0.1057 0.1260; 0.3668 0.1055 0.3757; 0.3830 0.1057 0.6260; 0.3668 0.1055 0.8757; 0.3153 0.3392 0.1822; 0.4350 0.3392 0.4327; 0.3153 0.3392 0.6822; 0.4350 0.3392 0.9327; 0.3830 0.6057 0.1260; 0.3668 0.6055 0.3757; 0.3830 0.6057 0.6260; 0.3668 0.6055 0.8757; 0.3153 0.8392 0.1822; 0.4350 0.8392 0.4327; 0.3153 0.8392 0.6822; 0.4350 0.8392 0.9327; 0.6325 0.1450 0.1254; 0.6168 0.1456 0.3758; 0.6325 0.1450 0.6254; 0.6169 0.1456 0.8758; 0.5659 0.4119 0.1836; 0.6847 0.4116 0.4328; 0.5659 0.4119 0.6836; 0.6847 0.4116 0.9328; 0.6325 0.6450 0.1254; 0.6169 0.6456 0.3758; 0.6325 0.6450 0.6254; 0.6169 0.6456 0.8758; 0.5659 0.9119 0.1836; 0.6847 0.9116 0.4328; 0.5659 0.9119 0.6836; 0.6847 0.9116 0.9328; 0.8830 0.1057 0.1260; 0.8668 0.1055 0.3757; 0.8830 0.1057 0.6261; 0.8668 0.1055 0.8757; 0.8153 0.3392 0.1822; 0.9350 0.3392 0.4327; 0.8153 0.3392 0.6822; 0.9350 0.3392 0.9326; 0.8830 0.6057 0.1260; 0.8668 0.6055 0.3757; 0.8830 0.6057 0.6260; 0.8668 0.6055 0.8757; 0.8153 0.8392 0.1822; 0.9350 0.8392 0.4327; 0.8153 0.8392 0.6822; 0.9350 0.8392 0.9327"}}, "notes_on_the_results": {"doubts": ["The cell that is listed as the monoclinic phase is strongly distorted, and lies 39% of the way to the tetragonal phase."]}, "run_times": ["one phase's search with PET-MAD, and its r²SCAN+rVV10 relaxations in our DFT code, 5 runs (96 atoms): 53 to 155 s each on 4 vCPUs (AMD EPYC).", "tighter r²SCAN+rVV10 relaxations of the phases in our DFT code, 6 runs (96 atoms): 43 to 111 s each on 8 vCPUs (AMD EPYC, Intel Xeon).", "one phase's r²SCAN+rVV10 relaxations in our DFT code as a clamped film, with starts and steps from PET-MAD, 5 runs (96 atoms): 106 to 331 s each on 4 vCPUs (AMD EPYC).", "r²SCAN+rVV10 single points in our DFT code, with a search for lower electronic states and Bader charges (96 atoms): 748 s on 16 vCPUs (AMD EPYC).", "the phases, bands and saddle relaxed again in r²SCAN, in our DFT code, with steps from PET-MAD (96 atoms): 934 s on 8 vCPUs (AMD EPYC).", "tighter r²SCAN relaxations of the phases in our DFT code (96 atoms): 249 s on 8 vCPUs (AMD EPYC).", "r²SCAN single points in our DFT code, with a search for lower electronic states (96 atoms): 227 s on 16 vCPUs (AMD EPYC).", "the phases, bands and saddle relaxed again in PBEsol, in our DFT code, with steps from PET-MAD (96 atoms): 659 s on 8 vCPUs (AMD EPYC).", "tighter PBEsol relaxations of the phases in our DFT code (96 atoms): 310 s on 8 vCPUs (Intel Xeon).", "PBEsol single points in our DFT code, with a search for lower electronic states (96 atoms): 66 s on 16 vCPUs (AMD EPYC).", "the phases, bands and saddle relaxed again in LDA, in our DFT code, with steps from PET-MAD (96 atoms): 928 s on 8 vCPUs (AMD EPYC).", "tighter LDA relaxations of the phases in our DFT code (96 atoms): 293 s on 8 vCPUs (Intel Xeon).", "LDA single points in our DFT code, with a search for lower electronic states (96 atoms): 50 s on 16 vCPUs (AMD EPYC).", "HSE06 single points in our DFT code, with a search for lower electronic states (96 atoms): 53 s on one H200."]}